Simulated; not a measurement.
{"formula": "La2MgN2I2", "space_group": "I4/mmm", "property": "orbital make-up of the electronic states", "method": {"name": "r²SCAN+rVV10, with Löwdin's projections of the states", "program": "our DFT code", "known_error": "In our tests on 61 crystals, our DFT code and VASP agreed within 0.05 eV on a centre and 1 point on a share nine times in ten, but another choice of orbitals often changes a share by 10 to 60% of itself, and typically moves a centre by 0.1 eV, or by 0.3 for an early metal's d and 0.7 for a metal's p."}, "notes": ["Our DFT code projects the states on free atoms' orbitals, made orthogonal by Löwdin's method, and our own script averages over energy, so counts and shares are approximate.", "A shell's centre is the mean energy of the middle 80% of its filled states, over all its element's atoms, and its marks are the means around their 10% and 90% points. Its count includes its share of the bonds, so a formally empty shell has one too.", "What a shell has below the lowest energy that is counted, as in the 2s bands of N, O and F, is left out, so its count can be short.", "Energies are from the valence-band top, and states are counted down to −12 eV. A shell may have gaps between its marks, so its centre is a mean and needn't be a level. Weight in a distant band can pull a mark far out, and the centre too.", "The shares of the highest filled and the lowest empty state are means over any states that are degenerate with them. Those within 0.3 eV can differ, since a flatter band nearby can outweigh that state.", "The rest of the states lies in shells that aren't named, such as most elements' outer s, or in no orbital, as between the atoms. Most metals' empty p shells aren't projected on, so their neighbours' counts and shares take in part of that weight.", "The d shell of La is wide enough to take in part of the neighbours' states, so its weight in the filled states can be too high.", "The f shell of La is empty in the free atom, so its count is mixed in from other states, and its weight in the filled states depends much on the projection.", "r²SCAN puts the empty f levels of La too low, so their share of the lowest empty states can be too high.", "These states are calculated without spin–orbit coupling, which would split I 5p."], "caution": "The crystal's structure or ground state is in some doubt; see the notes after the results.", "values": {"filled_shells": {"La 5d": {"electrons_per_atom": 1.5, "centre_eV": -2.93, "lower_mark_eV": -4.6, "upper_mark_eV": -1.4}, "La 4f": {"electrons_per_atom": 0.2, "centre_eV": -1.93, "lower_mark_eV": -3.6, "upper_mark_eV": -0.8}, "N 2p": {"electrons_per_atom": 4.3, "centre_eV": -1.95, "lower_mark_eV": -3.7, "upper_mark_eV": -0.7}, "I 5p": {"electrons_per_atom": 5.3, "centre_eV": -3.73, "lower_mark_eV": -4.8, "upper_mark_eV": -2.6}}, "shares_within_0.3_eV_of_the_valence_band_top_percent": {"N 2p": 95, "La 4f": 1, "La 5d": 1, "the rest": 3}, "shares_within_0.3_eV_of_the_conduction_band_bottom_percent": {"La 5d": 76, "I 5p": 8, "La 4f": 5, "N 2p": 1, "the rest": 10}, "shares_of_the_highest_filled_state_percent": {"N 2p": 98, "the rest": 2}, "shares_of_the_lowest_empty_state_percent": {"La 5d": 77, "I 5p": 6, "La 4f": 3, "the rest": 14}}, "structure": {"cell": {"a": 4.175, "c": 19.304}, "sites": [["La", "4e", 0, 0, 0.4209], ["Mg", "2a", 0, 0, 0], ["N", "4c", 0, 0.5, 0], ["I", "4e", 0, 0, 0.1721]], "relaxed_in": "r²SCAN+rVV10", "starting_structure": "a calculated one from the Alexandria database"}, "ground_state": {"method": "r²SCAN+rVV10", "program": "our DFT code", "energy_above_hull_meV_per_atom": 8, "magnetic_order": "none"}, "notes_on_the_results": {"notes": ["The remaining notes are on the crystal's structure and ground state.", "At its size, the gap in r²SCAN+rVV10 is typically 20 to 40% too narrow, by our tests, and can be under half the real one."]}, "run_times": {"this_property": ["Our DFT code, r²SCAN+rVV10 single point with density of states (7 atoms, 7×7×7 k-mesh, 14×14×14 k-mesh for the density of states): 20 s on 16 vCPUs (Intel Xeon)."]}}